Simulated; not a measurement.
{"formula": "SrRhSb", "space_group": "Pnma", "property": "Mössbauer parameters", "of": {"nucleus": "121Sb"}, "method": {"name": "r²SCAN", "program": "dft", "known_error": "In our tests its isomer shifts missed 16 measured ones by 0.5 mm/s on average, and its quadrupole couplings missed 83 measured ones of various elements, three of them Sb's, by 10% in the median."}, "notes": ["The parameters are for atoms at rest. Velocities are for the γ ray of 37.13 keV. The coupling is eQVzz, for the ground level's tabulated quadrupole moment Q of −543 mb (Stone, IAEA, INDC(NDS)-0833, 2021).", "The isomer shift is against InSb, from the density at the nucleus by a straight line that is fitted to the measured shifts of 16 sites. In our tests that line put InSb itself at +0.47 mm/s, and not at zero. How well it ranks similar crystals hasn't been tested.", "Spin–orbit coupling is left out, which can move the gradients at and beside Sb. In our tests it moved some heavy elements' by next to nothing, and Bi's in Bi₂Se₃ by over half."], "structure": {"cell": {"a": 7.731, "b": 4.737, "c": 7.752}, "sites": [["Sr", "4c", 0.0169, 0.25, 0.1881], ["Rh", "4c", 0.3207, 0.25, 0.9096], ["Sb", "4c", 0.179, 0.25, 0.588]], "relaxed_in": "r²SCAN", "starting_structure": "a calculated one from the Alexandria database"}, "values": {"sites": {"Sb": {"isomer_shift_mm_per_s": 1.5, "quadrupole_coupling_mm_per_s": -3.07, "Vzz_1e21_V_per_m2": 7.0, "asymmetry": 0.2, "Vzz_axis": "towards a neighbouring Rh"}}}, "ground_state": {"method": "r²SCAN", "program": "dft", "energy_above_hull_meV_per_atom": 55, "magnetic_order": "none"}, "notes_on_the_results": {"notes": ["By Löwdin's projections, Sb's valence shell holds 1.44 s and 3.47 p electrons, of which the p orbital along the axis of Vzz holds 1.13 electrons, and the two across it 1.17 each on average. These counts move charge from anions to cations, so they compare only between sites with like neighbours, and to about 0.03 electron. In our tests an imbalance of under 0.2 electron followed the gradient poorly. In a few test crystals an s electron was worth about −19 mm/s of shift, and a p electron +1.", "The remaining notes are on the crystal's structure and ground state.", "The crystal lies 55 meV per atom above another structure of this formula, one from Alexandria in space group P2_1/c."]}, "run_times": {"this_property": ["r²SCAN single point with electric field gradients, 2 runs (12 atoms): 11 s (320 k-points) and 30 s (648 k-points) on 16 vCPUs (Intel Xeon).", "r²SCAN single point (12 atoms, 320 k-points): 24 s on 16 vCPUs (Intel Xeon).", "Together these used 17 vCPU-minutes."]}}